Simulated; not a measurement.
{"formula": "CaPd3Si2", "space_group": "P6/mmm", "property": "plasma frequency and Fermi velocity", "method": {"name": "r²SCAN", "program": "The DFT code and BoltzTraP2 26.3.1", "known_error": "In our tests on 28 metals, its plasma frequencies missed the measured ones by 13% in the median and were mostly too high, most of all in the magnets Fe and FeSn, at 1.7 and 2.6 times the measured."}, "notes": ["BoltzTraP2 interpolated the bands from 190 irreducible k-points. The sums over the Fermi surface are at 300 K, without spin–orbit coupling. The plasma frequency is Drude's, unscreened. All electrons are taken to have one mean free path λ, which isn't calculated. Correlations that make electrons heavier are left out."], "caution": "The crystal's structure or ground state is in some doubt; see the notes after the results.", "values": {"plasma_frequency_eV": 5.26, "rms_fermi_velocity_1e5_m_per_s": 6.33, "resistivity_times_mean_free_path_1e-16_ohm_m2": 12.2, "lowest_plasma_frequency_eV": 4.05, "highest_plasma_frequency_eV": 7.09, "resistivity_times_mean_free_path_along_best_axis_1e-16_ohm_m2": 7.43, "resistivity_times_mean_free_path_along_worst_axis_1e-16_ohm_m2": 18.1}, "structure": {"cell": {"a": 5.617, "c": 3.739}, "sites": [["Ca", "1a", 0, 0, 0], ["Pd", "3g", 0.5, 0, 0.5], ["Si", "2c", "1/3", "2/3", 0]], "relaxed_in": "r²SCAN", "starting_structure": "a calculated one from the Alexandria database"}, "ground_state": {"method": "r²SCAN", "program": "dft", "energy_above_hull_meV_per_atom": 63, "magnetic_order": "none"}, "notes_on_the_results": {"notes": ["The plasma frequency is 4.05 eV in the ab plane and 7.09 along c, with a root mean square of 5.26. On their own k-mesh, these sums have 0.45 states per eV and atom at the Fermi level.", "The resistivity times λ is 18.1 × 10⁻¹⁶ Ω m² in the ab plane and 7.43 along c, with a harmonic mean of 12.2.", "The remaining notes are on the crystal's structure and ground state.", "The crystal lies 63 meV per atom above another structure of this formula, one built by analogy with a form of NaPd₃Si₂, in space group Imm2."]}, "run_times": {"this_property": ["r²SCAN single point with band energies, 3 runs (6 atoms, 539 k-points): from 15 s (bands at 84 k-points) to 28 s (bands at 320 k-points) on 4 vCPUs (Intel Xeon), summing to 65 s.", "BoltzTraP2, band interpolation and Boltzmann transport, 2 runs (6 atoms, 4 bands): 9 s (84 irreducible k-points) and 11 s (190 irreducible k-points) on 4 vCPUs (Intel Xeon).", "Together these used 5.7 vCPU-minutes."]}}